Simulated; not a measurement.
{"step": "CH2C(O)CHNC* → CH2C(CH)O* + CN*", "face": "Cu(111)", "about": "Part of a network of reactions for the thermal atomic layer deposition of Cu on itself. The slab was cut from the crystal at rev-vdW-DF2's lattice (a = 3.608 Å), and is 6.2 Å thick, with its lowest 50% of atoms held. In rev-vdW-DF2's tests of this slab with Cl, CO and an adatom, a finer k-mesh than the energies' moved an energy of adsorption by up to 0.02 eV (1.4%), a wider cell (where the site was the same) by 0.03 eV (2.2%), and more held layers by 0.04 eV (3.0%), where the percentages are of those energies' mean size.", "method": "Plane-wave PAW DFT in our DFT code. rev-vdW-DF2 made the structures and vibrations, from starts that learned potentials proposed, and r²SCAN+rVV10, optB88-vdW and RPBE are single points on those structures. optB88-vdW is close kin to rev-vdW-DF2, so their agreement shows little, and RPBE has no dispersion, so it binds large fragments too weakly. A star marks what is adsorbed. Each fragment is alone in its cell on a clean face, where a film that grows is crowded and rough. Energies are electronic, with no zero-point energy unless they say so. The slab is Cu64, with its lowest 32 atoms held, in a cell of 0.90 nm² by 22.5 Å, with a dipole correction. Its k-mesh is 2×2 shifted for structures and 4×4 shifted for energies, which are extrapolated from a Gaussian smearing of 0.2 eV. Each energy had a search for lower electronic states. rev-vdW-DF2's also tested for a magnet, and the other methods have spin only where it found one. Wavenumbers are with the slab held still, so by the reduced mass the stretch of a bond to one of its atoms is too low, by up to about half where that atom is much the lighter. Reactants and products are each at their lowest found, and apart, from runs that aren't among those timed here. Atoms count as bonded within 1.22 times the sum of their covalent radii plus 0.1 Å, and hollows of different stacking aren't told apart.", "search": "The learned potential PET-MAD began 18 scans and 40 guesses with the bonds half made, and refined the lowest, which it also tried at 24 other places. Another learned potential climbed from 32 copies of the lowest tops. DFT tried 4 of the lowest paths, and a lower one may exist. Moves between sites and conformers are taken to be faster than the step. One calculator jumped between all these structures, which is the likely cause of any warning on its trajectory's energy.", "known_errors": ["Against 15 barriers of small molecules on Ru, Rh, Ir and NiAl, derived from measurements (three are those of functionals that match molecular beams, one of them RPBE), the mean absolute error was 0.41 eV (46% of the mean size) in rev-vdW-DF2, 0.50 (55%) in r²SCAN+rVV10, 0.35 (39%) in optB88-vdW and 0.16 (18%) in RPBE. On average rev-vdW-DF2 put the 7 from the gas 0.56 eV (77%) too low, the 5 splittings on the surface 0.29 eV (31%) too low and the 3 recombinations 0.28 eV (22%) too high. In rev-vdW-DF2, 29 differences between them of over 0.2 eV (0.87 on average) were 58% off, and 86% had the right sign. So rev-vdW-DF2 missed our pass mark (0.2 eV and 25%, with differences under 50% off and 85% right in sign). RPBE met it. Trends between faces are barely tested. No measured case had a halogen, a precursor or a large ligand, or was on Mo or a silicide.", "A random 162 steps were searched again on PET-MAD alone, about three times as hard and from another seed. In rev-vdW-DF2 its top was over 0.1 eV lower (about 14% of a typical barrier) in 24, and that much higher in 11. Only 10 of the lower ones were converged saddles that lead to the products, and those were at most 0.5 eV lower.", "As a test of the program alone, VASP made r²SCAN+rVV10 single points on the same structures for 1099 steps of smaller fragments without spin. Its barriers differed from our DFT code's by a mean 0.004 eV (0.6% of their mean size), and by at most 0.03."], "outcome": "The top is a saddle that was converged on DFT's forces, with a negative curvature along its mode. DFT relaxations from its two sides gave the structures before and after it. Those could stop at 0.05 eV/Å, so either may be a shelf and no true minimum.", "top_above_the_reactants_eV": {"rev-vdW-DF2": 1.29, "r²SCAN+rVV10": 1.31, "optB88-vdW": 1.21, "RPBE": 1.15, "range": "0.16 eV, 13% of their mean size (0.10 eV without RPBE)"}, "reaction_energy_eV": {"rev-vdW-DF2": 0.4, "r²SCAN+rVV10": 0.28, "optB88-vdW": 0.38, "RPBE": 0.28, "range": "0.12 eV, 36% of their mean size (0.12 eV without RPBE)", "signs": "agree"}, "rates": {"about": "By transition-state theory, at kT/h over the highest in free energy of the top and the two sides, with no tunnelling, diffusion or count of equivalent paths. Where two fragments meet, a constant is per site, and is to be multiplied by both coverages. The adsorbate's atoms vibrate harmonically on a rigid slab, with imaginary modes and those under 50 cm⁻¹ raised to that, which understates the entropy of what is loosely bound.", "°C": [200, 300, 400], "forward": {"rev-vdW-DF2_zero_point_change_to_the_top_eV": -0.1, "rev-vdW-DF2_prefactor_over_the_top_at_300_°C_per_s": "4.0e+13", "log10_rate_constant_per_s": {"rev-vdW-DF2": [0.8, 3.1, 4.8], "r²SCAN+rVV10": [0.6, 2.9, 4.6], "optB88-vdW": [1.6, 3.8, 5.3], "RPBE": [2.3, 4.3, 5.8], "range": [1.7, 1.4, 1.2], "range_without_RPBE": [1.0, 0.9, 0.7]}}, "backward": {"rev-vdW-DF2_zero_point_change_to_the_top_eV": 0.0, "rev-vdW-DF2_prefactor_over_the_top_at_300_°C_per_s": "7.7e+12", "log10_rate_constant_per_s": {"rev-vdW-DF2": [3.4, 5.1, 6.3], "r²SCAN+rVV10": [1.9, 3.9, 5.2], "optB88-vdW": [4.0, 5.6, 6.7], "RPBE": [3.6, 5.2, 6.4], "range": [2.1, 1.7, 1.5], "range_without_RPBE": [2.1, 1.7, 1.5]}}}, "in_rev-vdW-DF2": {"apart": {"CH2C(O)CHNC*": "C to 3 Cu; C to 1 Cu (×2); O to 2 Cu", "CH2C(CH)O*": "C to 3 Cu; C to 1 Cu (×2); O to 2 Cu", "CN*": "C to 3 Cu"}, "along_the_path": {"before": {"eV_against_the_top_on_the_structures_mesh": -1.07, "parting_N2–C3_Å": 1.4, "bonded": "C to 3 Cu; C to 1 Cu (×2); O to 1 Cu"}, "top": {"eV_against_the_top_on_the_structures_mesh": 0.0, "parting_N2–C3_Å": 2.43, "bonded": "C to 3 Cu; C to 1 Cu (×3); O to 1 Cu"}, "after": {"eV_against_the_top_on_the_structures_mesh": -0.8, "parting_N2–C3_Å": 3.5, "bonded": "C to 3 Cu; C to 2 Cu; C to 1 Cu (×2); O to 2 Cu"}}, "at_the_top": {"bonds_to_the_slab_Å": {"C1–Cu(s)": [1.93, 2.18, 2.3], "C3–Cu(s)": [1.89], "C5–Cu(s)": [2.35], "C6–Cu(s)": [2.15], "O9–Cu(s)": [2.05]}, "own_bonds_Å": {"C1–N2": 1.19, "C3–H4": 1.1, "C3–C5": 1.46, "C5–C6": 1.4, "C6–H7": 1.09, "C6–H8": 1.09, "C5–O9": 1.31}, "bader_charge_e": -1.1, "bader_charges_e": {"C1": 0.53, "N2": -1.15, "C3": -0.17, "H4": 0.11, "C5": 0.65, "C6": -0.15, "H7": 0.05, "H8": 0.06, "O9": -1.04}, "work_function_eV": {"clean": 5.02, "with_it": 5.1}, "d_band_centre_of_the_bonded_atoms_when_clean_eV": -2.44, "largest_move_of_a_slab_atom_Å": 0.16, "wavenumbers_cm-1": "124i 66 76 108 149 191 220 229 265 313 322 406 470 599 661 735 837 877 957 1033 1248 1322 1436 1939 3035 3052 3126", "structure_Å": "C1 0.00 0.00 1.54; N2 0.79 -0.25 2.40; C3 2.83 -1.45 1.86; H4 2.49 -2.07 2.69; C5 3.95 -0.54 2.13; C6 3.91 0.86 2.24; H7 4.82 1.35 2.58; H8 2.96 1.32 2.53; O9 5.03 -1.27 2.08; Cu(s) 0.08 -1.72 0.02; Cu(s) -1.17 0.54 0.10; Cu(s) 1.41 0.56 -0.02; Cu(s) 2.63 -1.78 0.01; Cu(s) 3.96 0.65 0.10; Cu(s) 5.29 -1.72 0.10"}}, "run_times": ["a search for a fragment's poses with the learned potential PET-MAD (73 atoms): 537 s on 16 vCPUs (Intel Xeon).", "a search for a step's saddles with the learned potential PET-MAD (73 atoms): 1,054 s on 16 vCPUs (AMD EPYC).", "rev-vdW-DF2 search for a saddle and its ends in our DFT code, with the learned potential PET-MAD choosing the steps, 2 runs (73 atoms): 596 to 999 s each on 16 vCPUs (AMD EPYC, Intel Xeon).", "rev-vdW-DF2 relaxation of a slab in our DFT code (64 atoms): 33 s on 16 vCPUs (AMD EPYC).", "rev-vdW-DF2 single point on a slab in our DFT code, with a search for lower electronic states, 3 runs (64 to 73 atoms): 61 to 454 s each on 16 vCPUs (AMD EPYC, Intel Xeon).", "r²SCAN+rVV10 single point on a slab in our DFT code, with a search for lower electronic states, 2 runs (64 to 73 atoms): 156 to 402 s each on 16 vCPUs (AMD EPYC, Intel Xeon).", "optB88-vdW single point on a slab in our DFT code, with a search for lower electronic states, 2 runs (64 to 73 atoms): 51 to 79 s each on 16 vCPUs (AMD EPYC).", "RPBE single point on a slab in our DFT code, with a search for lower electronic states, 2 runs (64 to 73 atoms): 42 to 55 s each on 16 vCPUs (AMD EPYC).", "searches for saddles and their ends with a learned potential, and not DFT (73 atoms): 16 s on one shared H100.", "rev-vdW-DF2 force constants of an adsorbate by finite differences in our DFT code, 2 runs (73 atoms): 367 to 1,208 s each on 16 vCPUs (AMD EPYC, Intel Xeon)."]}